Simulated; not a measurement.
{"formula": "CsPb2NpCl8", "space_group": "P-1", "property": "Mössbauer parameters", "of": {"nucleus": "237Np"}, "method": {"name": "r²SCAN", "program": "dft", "known_error": "In our tests its isomer shifts missed 6 measured ones by 6 mm/s on average, of a range of 92."}, "notes": ["The parameters are for atoms at rest. They are calculated with harder PAW data than usual. Velocities are for the γ ray of 59.54 keV. They are calculated without the U, on the structure and in the magnetic order that r²SCAN+U gave. The coupling is eQVzz, for the ground level's tabulated quadrupole moment Q of +3886 mb (Stone, IAEA, INDC(NDS)-0833, 2021).", "The isomer shift is against NpAl₂, from the density at the nucleus by a straight line that is fitted to the measured shifts of 6 sites. So few sites, of which only one is in a metal, make the known error itself unsure. The one of Np(VI) was missed by 16 mm/s when it was left out of the fit. We haven't compared this nucleus's calculated couplings with measured ones.", "Spin–orbit coupling is left out, which can move the gradients at and beside Pb and Np. In our tests it moved some heavy elements' by next to nothing, and Bi's in Bi₂Se₃ by over half.", "The gradients are those of the magnetic state, whose order, uneven filling of the orbitals or slight distortion can give a site a gradient or an asymmetry that the structure's symmetry forbids.", "The remaining notes are on the crystal's structure and ground state.", "The ground state's moments on neptunium are the spins alone, without the orbital moments that spin–orbit coupling brings. The real moments on neptunium, and their order, may be quite different, or they may vanish.", "With spin–orbit coupling a gap in r²SCAN+U is usually too narrow, so it needn't be nearer the real one than the gap without.", "r²SCAN+U can choose the wrong magnetic order, or give one to a crystal that really has none."], "caution": "The crystal's structure or ground state is in some doubt; see the notes after the results.", "structure": {"cell": {"a": 6.689, "b": 6.658, "c": 9.362, "alpha": 84.56, "beta": 84.5, "gamma": 89.27}, "sites": [["Cs", "1a", 0, 0, 0], ["Pb", "2i", 0.5059, 0.5121, 0.2453], ["Np", "1b", 0, 0, 0.5], ["Cl", "2i", 0.2496, 0.8456, 0.7], ["Cl", "2i", 0.265, 0.8701, 0.2853], ["Cl", "2i", 0.245, 0.3418, 0.4834], ["Cl", "2i", 0.2543, 0.4234, 0.0523]], "relaxed_in": "r²SCAN+U (U = 1 eV on Np)", "starting_structure": "a calculated one from the Alexandria database"}, "values": {"sites": {"Np": {"isomer_shift_mm_per_s": 30, "quadrupole_coupling_mm_per_s": null}}}, "ground_state": {"method": "r²SCAN+U", "program": "dft", "energy_above_hull_meV_per_atom": 81, "magnetic_order": "ferromagnetic", "kind_of_order_is_decided_in_this_method": false}, "notes_on_the_results": {"notes": ["At Np the calculation gives a quadrupole coupling eQVzz of −34.32 mm/s, from Vzz = −17.5 at 48° to its shortest bond (to Cl) and η = 0.78, with Vzz in 10²¹ V/m².", "No quadrupole coupling is given as a value, since the f shell may be partly filled, and this calculation can't be relied on for which of its orbitals are filled.", "No hyperfine field is given, since at Np it usually comes mostly from the 5f electrons' orbital moment, which needs spin–orbit coupling.", "The remaining notes are on the crystal's structure and ground state.", "The magnetic order is undecided, since the lowest states are too close to rank with confidence.", "The gap depends on the order: in r²SCAN+U and on the same k-points, another state, with opposed spins and no net moment, has a gap that is 0.06 eV wider.", "The electrons with a U may settle in several states, and this is the lowest that a search found in this cell."]}, "run_times": {"this_property": ["r²SCAN single point (12 atoms, 24 k-points, spin-polarised): 85 s on 4 vCPUs (Intel Xeon).", "r²SCAN single point (12 atoms, 96 k-points, spin-polarised): 59 s on 16 vCPUs (Intel Xeon).", "r²SCAN single point with electric field gradients (12 atoms, 96 k-points, spin-polarised, 800 eV cutoff): 2.4 min on 16 vCPUs (Intel Xeon).", "Together these used 59 vCPU-minutes."]}}